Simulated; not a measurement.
{"formula": "CaLaCuFeO6", "space_group": "Pc", "property": "orbital make-up of the electronic states", "method": {"name": "r²SCAN+U (U = 3 eV on Cu and 2.5 eV on Fe), with Löwdin's projections of the states", "program": "our DFT code", "known_error": "In our tests on eleven compounds of Cr to Ni, VASP's U, which acts on other orbitals than our DFT code's, gave the d states 1 to 9 points more of the valence edge, in one made the lowest empty state another band's, and moved the d states' centre up by up to 0.4 eV and the anion's p down by up to 0.6 in the five where those were compared, while another choice of orbitals often changes a share by 10 to 60% of itself."}, "notes": ["Our DFT code projects the states on free atoms' orbitals, made orthogonal by Löwdin's method, and our own script averages over energy, so counts and shares are approximate.", "A shell's centre is the mean energy of the middle 80% of its filled states, over all its element's atoms, and its marks are the means around their 10% and 90% points. Its count includes its share of the bonds, so a formally empty shell has one too.", "What a shell has below the lowest energy that is counted, as in the 2s bands of N, O and F, is left out, so its count can be short.", "Energies are from the Fermi level, and states are counted down to −12 eV. A shell may have gaps between its marks, so its centre is a mean and needn't be a level. Weight in a distant band can pull a mark far out, and the centre too.", "The U lowers the filled states of the shell that it acts on and raises the empty ones, so these figures depend on its size.", "Densities of states are of both spins, and are converged to about 5%, except beside narrow peaks and in dips. Those at the Fermi level are averaged over about 0.1 eV, so beside a steep edge they take in its tail.", "The rest of the states lies in shells that aren't named, such as most elements' outer s, or in no orbital, as between the atoms. Most metals' empty p shells aren't projected on, so their neighbours' counts and shares take in part of that weight.", "The empty d shell of Ca is projected on for the shares, and not for the counts.", "The d shells of Ca and La are wide enough to take in part of the neighbours' states, so their weight in the filled states and at the Fermi level can be too high.", "The f shell of La is empty in the free atom, so its count is mixed in from other states, and its weight in the filled states and at the Fermi level depends much on the projection.", "The remaining notes are on the crystal's structure and ground state.", "r²SCAN+U can choose the wrong magnetic order, or give one to a crystal that really has none."], "caution": "The crystal's structure or ground state is in some doubt; see the notes after the results.", "values": {"filled_shells": {"La 5d": {"electrons_per_atom": 1.2, "centre_eV": -2.98, "lower_mark_eV": -5.4, "upper_mark_eV": -1.2}, "La 4f": {"electrons_per_atom": 0.2, "centre_eV": -1.99, "lower_mark_eV": -4.6, "upper_mark_eV": -0.8}, "Cu 3d": {"electrons_per_atom": 9.0, "centre_eV": -4.16, "lower_mark_eV": -6.0, "upper_mark_eV": -1.5}, "Fe 3d": {"electrons_per_atom": 5.6, "centre_eV": -5.65, "lower_mark_eV": -6.8, "upper_mark_eV": -1.9}, "O 2p": {"electrons_per_atom": 5.0, "centre_eV": -2.49, "lower_mark_eV": -5.4, "upper_mark_eV": -0.8}}, "states_at_the_fermi_level_per_eV_per_atom": 0.15, "mean_states_per_eV_per_atom_in_ranges_from_the_fermi_level": {"−1.5 to 0 eV": 0.79, "−0.3 to 0 eV": 0.21, "0 to 0.3 eV": 0.13, "0 to 1.5 eV": 0.11}, "shares_at_the_fermi_level_percent": {"O 2p": 62, "Cu 3d": 17, "Fe 3d": 14, "La 5d": 1, "Ca 3d": 1, "the rest": 6}, "states_at_the_fermi_level_per_eV_per_atom_of_its_element": {"Ca 3d": 0.01, "La 5d": 0.011, "La 4f": 0.005, "Cu 3d": 0.25, "Fe 3d": 0.21, "O 2p": 0.16}}, "structure": {"cell": {"a": 5.422, "b": 5.425, "c": 9.363, "beta": 125.32}, "sites": [["Ca", "2a", 0, 0.2105, 0], ["La", "2a", 0.4886, 0.2743, 0.5005], ["Cu", "2a", 0.7416, 0.2518, 0.2497], ["Fe", "2a", 0.2428, 0.2504, 0.7508], ["O", "2a", 0.0584, 0.0233, 0.2824], ["O", "2a", 0.4113, 0.4708, 0.2116], ["O", "2a", 0.4825, 0.0328, 0.7191], ["O", "2a", 0.5595, 0.2594, -0.0058], ["O", "2a", 0.9388, 0.2359, 0.5062], ["O", "2a", 1.0026, 0.459, 0.7887]], "relaxed_in": "r²SCAN+U (U = 3 eV on Cu and 2.5 eV on Fe)", "starting_structure": "a calculated one from the Materials Project"}, "ground_state": {"method": "r²SCAN+U", "program": "our DFT code", "energy_above_hull_meV_per_atom": 47, "magnetic_order": "ferrimagnetic"}, "notes_on_the_results": {"notes": ["Within 1.5 eV of the Fermi level the density of states, per eV and atom and averaged over about 0.1 eV, is highest (1.26) at −1.45 eV. It stays above half of that from −2.68 to −0.58 eV, which reaches beyond those 1.5 eV. Within 1.5 eV of the Fermi level it is lowest (0.012) at +0.95 eV.", "The remaining notes are on the crystal's structure and ground state.", "The electrons with a U may settle in several states, and this is the lowest that a search found in this cell.", "The crystal comes out as a metal with its U, which suits insulators: a U favours moments, and an order of charges or orbitals that would open a gap can be missed."]}, "run_times": {"this_property": ["Our DFT code, r²SCAN+U single point with density of states, 2 runs (20 atoms, 245 k-points, 1,296-point k-mesh for the density of states, spin-polarised): 6.0 to 6.1 min each on 16 vCPUs (AMD EPYC).", "Of these, the runs added for the analysis of the shells (methods run: r²SCAN+U) used 97 vCPU-minutes.", "Of these, the runs added for the analysis of the Fermi level (methods run: r²SCAN+U) used 96 vCPU-minutes.", "A calculation may also rest on runs that weren't added for it."]}}